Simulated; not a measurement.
{"formula": "C4H7LiO2", "space_group": "P2_1/c", "property": "Bader charges", "method": {"name": "r²SCAN+rVV10, with Bader's analysis of the density", "program": "our DFT code", "known_error": "In our tests on over 100 crystals, our DFT code's and VASP's mean charges of an element differed by 0.01 e in the median, and by about 0.3 e at most, in perchlorates, where our DFT code's match a calculation with all the electrons."}, "notes": ["Sites are numbered by element in the order of the structure's list, and are given only where an element's atoms differ by 0.05 e or more.", "A Bader charge is not an oxidation state: in a salt it's usually smaller, and in an alloy it also counts how the atoms share the space.", "Our own script averages the atoms' charges, and gives any maximum of the density on a bond between two like atoms of a non-metal or metalloid to those atoms.", "The remaining notes are on the crystal's structure and ground state.", "The gap in r²SCAN+rVV10 is typically 20 to 30% too narrow, by our tests."], "structure": {"cell": {"a": 11.59, "b": 4.889, "c": 8.595, "beta": 86.86}, "sites": [["Li", "4e", 0.0013, 0.0983, 0.3558], ["H", "4e", 0.1633, 0.139, 0.1189], ["H", "4e", 0.2428, 0.2296, 0.9494], ["H", "4e", 0.272, 0.7981, 0.6371], ["H", "4e", 0.3505, 0.7248, 0.462], ["H", "4e", 0.3537, 0.1227, 0.2592], ["H", "4e", 0.4304, 0.2018, 0.0822], ["H", "4e", 0.4668, 0.5932, 0.6874], ["C", "4e", 0.1207, 0.5891, 0.422], ["C", "4e", 0.2097, 0.0528, 0.0153], ["C", "4e", 0.3075, 0.6301, 0.5653], ["C", "4e", 0.3947, 0.0333, 0.1534], ["O", "4e", 0.0713, 0.048, 0.8195], ["O", "4e", 0.0971, 0.6638, 0.9514]], "relaxed_in": "r²SCAN+rVV10", "starting_structure": "one from the Crystallography Open Database, whose cell is measured, but whose atoms' places may be assumed or poorly refined"}, "values": {"mean_charges_e": {"Li": 0.9, "H": 0.01, "C": 0.43, "O": -1.36}, "charges_of_unlike_sites_e": {"H1": 0.05, "H2": 0.03, "H3": 0.01, "H4": -0.01, "H5": 0.0, "H6": 0.0, "H7": 0.01, "C1": 1.7, "C2": -0.01, "C3": 0.05, "C4": -0.01}, "mean_basin_volumes_Å3": {"Li": 3.0, "H": 7.3, "C": 8.0, "O": 16.7}}, "ground_state": {"method": "r²SCAN+rVV10", "program": "our DFT code", "energy_above_hull_meV_per_atom": 56, "magnetic_order": "none"}, "notes_on_the_results": {"notes": ["The remaining notes are on the crystal's structure and ground state.", "Its volume ends 9% smaller than in the measured structure from which it began. The calculation leaves out thermal and zero-point expansion."]}, "run_times": {"this_property": ["Our DFT code, r²SCAN+rVV10 single point with Bader charges (56 atoms, 96 k-points): 21 s on 16 vCPUs (AMD EPYC)."]}}